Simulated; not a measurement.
{"formula": "La8RhAl2", "space_group": "Immm", "property": "plasma frequency and Fermi velocity", "method": {"name": "r²SCAN", "program": "The DFT code and BoltzTraP2 26.3.1", "known_error": "In our tests on 28 metals, its plasma frequencies missed the measured ones by 13% in the median and were mostly too high, most of all in the magnets Fe and FeSn, at 1.7 and 2.6 times the measured."}, "notes": ["BoltzTraP2 interpolated the bands from 766 irreducible k-points. The sums over the Fermi surface are at 300 K, without spin–orbit coupling. The plasma frequency is Drude's, unscreened. All electrons are taken to have one mean free path λ, which isn't calculated. Correlations that make electrons heavier are left out."], "values": {"plasma_frequency_eV": 2.47, "rms_fermi_velocity_1e5_m_per_s": 2.63, "resistivity_times_mean_free_path_1e-16_ohm_m2": 23.4, "lowest_plasma_frequency_eV": 2.39, "highest_plasma_frequency_eV": 2.59, "resistivity_times_mean_free_path_along_best_axis_1e-16_ohm_m2": 21.4, "resistivity_times_mean_free_path_along_worst_axis_1e-16_ohm_m2": 25.1}, "structure": {"cell": {"a": 5.547, "b": 7.119, "c": 16.703}, "sites": [["La", "4g", 0, 0.2702, 0], ["La", "4i", 0, 0, 0.2008], ["La", "8l", 0, 0.237, 0.3712], ["Rh", "2b", 0, 0.5, 0.5], ["Al", "4j", 0.5, 0, 0.3149]], "relaxed_in": "r²SCAN", "starting_structure": "a calculated one from the Alexandria database"}, "ground_state": {"method": "r²SCAN", "program": "dft", "energy_above_hull_meV_per_atom": 50, "magnetic_order": "none"}, "notes_on_the_results": {"notes": ["The plasma frequency is 2.59 eV along b, 2.42 along a and 2.39 along c, with a root mean square of 2.47. On their own k-mesh, these sums have 1.01 states per eV and atom at the Fermi level.", "The resistivity times λ is 21.4 × 10⁻¹⁶ Ω m² along b, 23.9 along a and 25.1 along c, with a harmonic mean of 23.4."]}, "run_times": {"this_property": ["r²SCAN single point with band energies, 7 runs (11 atoms, 144 k-points): from 13 s (bands at 48 k-points) to 42 s (bands at 766 k-points) on 16 vCPUs (AMD EPYC), summing to 3.4 min.", "BoltzTraP2, band interpolation and Boltzmann transport, 4 runs (11 atoms): from 3 s (9 bands, 48 irreducible k-points) to 6 s (10 bands, 766 irreducible k-points) on 4 vCPUs (AMD EPYC), summing to 16 s.", "Together these used 55 vCPU-minutes."]}}